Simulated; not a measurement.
{"formula": "TiTaPt2", "space_group": "P4/mmm", "property": "plasma frequency and Fermi velocity", "method": {"name": "r²SCAN", "program": "The DFT code and BoltzTraP2 26.3.1", "known_error": "In our tests on 28 metals, its plasma frequencies missed the measured ones by 13% in the median and were mostly too high, most of all in the magnets Fe and FeSn, at 1.7 and 2.6 times the measured."}, "notes": ["BoltzTraP2 interpolated the bands from 1812 irreducible k-points. The sums over the Fermi surface are at 300 K, without spin–orbit coupling. The plasma frequency is Drude's, unscreened. All electrons are taken to have one mean free path λ, which isn't calculated. Correlations that make electrons heavier are left out.", "These are the figures of the magnetic order that is given, and can change much with that order."], "caution": "The crystal's structure or ground state is in some doubt; see the notes after the results.", "values": {"plasma_frequency_eV": 5.63, "rms_fermi_velocity_1e5_m_per_s": 5.28, "resistivity_times_mean_free_path_1e-16_ohm_m2": 9.32, "lowest_plasma_frequency_eV": 5.12, "highest_plasma_frequency_eV": 6.52, "resistivity_times_mean_free_path_along_best_axis_1e-16_ohm_m2": 7.78, "resistivity_times_mean_free_path_along_worst_axis_1e-16_ohm_m2": 10.3}, "structure": {"cell": {"a": 3.951, "c": 4.016}, "sites": [["Ti", "1a", 0, 0, 0], ["Ta", "1c", 0.5, 0.5, 0], ["Pt", "2e", 0, 0.5, 0.5]], "relaxed_in": "r²SCAN", "starting_structure": "a calculated one from the Alexandria database"}, "ground_state": {"method": "r²SCAN", "program": "dft", "energy_above_hull_meV_per_atom": 48, "magnetic_order": "antiferromagnetic", "kind_of_order_is_decided_in_this_method": false}, "notes_on_the_results": {"notes": ["The plasma frequency is 5.12 eV in the ab plane and 6.52 along c, with a root mean square of 5.63. On their own k-mesh, these sums have 0.68 states per eV and atom at the Fermi level.", "The resistivity times λ is 10.3 × 10⁻¹⁶ Ω m² in the ab plane and 7.78 along c, with a harmonic mean of 9.32.", "The remaining notes are on the crystal's structure and ground state.", "The magnetic order is undecided, since the lowest states are too close to rank with confidence. Only some starts reach its moments, and DFT often gives such a metal moments that the real one lacks, so this one's may not be real."]}, "run_times": {"this_property": ["r²SCAN single point with band energies, 9 runs (8 atoms, 1,728 k-points, spin-polarised): from 22 s (bands at 105 k-points) to 67 s (bands at 258 k-points) on 16 vCPUs, summing to 6.4 min.", "BoltzTraP2, band interpolation and Boltzmann transport, 4 runs (8 atoms): from 8 s (14 bands, 105 irreducible k-points) to 23 s (16 bands, 1,812 irreducible k-points) on 4 vCPUs (AMD EPYC), summing to 52 s.", "Together these used 1.8 vCPU-hours."]}}